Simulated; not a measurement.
{"material": "amorphous SiO₂/largely crystalline HfO₂ with an oxide layer of 50% Nd and 50% Sc, at 3.6×10¹⁴ cations/cm²", "family": "thinner and thicker dipole layers between amorphous silica and largely crystalline hafnia", "design": {"dopant": "Sc", "codopant": "Nd", "share": 50, "cations": 4}, "added_cations_1e14_per_cm2": {"Nd": 1.81, "Sc": 1.81}, "method": "Learned potentials made this structure. NEP89 quenched the two films, and PET-MAD relaxed them, and then, with every mass set to 25 u, melted the middle of the stack at 5000 K, held it at 3200 K for 4.5 ps, cooled it to 1400 K in 9 ps and then to 100 K, and relaxed it. r²SCAN in our DFT code at 500 eV (PAW, Γ point, dipole correction) then relaxed it for up to 12 steps, towards 0.12 eV/Å. Atoms tagged 0 stayed where the potentials put them, and those tagged 2 moved as one body. The undoped stacks' and crystalline oxides' values were calculated beforehand in our DFT code, with the same PAW files. A threshold shift is the vacuum step of a blank, which is the same stack with a layer of HfO₂, less this stack's. The learned potential is poor for open 4f shells, so it melted La in place of Nd, and only the DFT relaxation tells the two apart. There Nd is trivalent, with its 4f electrons held in the core, so their levels are left out of the gap. The blank's layer has as many cations as this one. What HSE06 adds to the blank is taken from a blank with eight. No cell was tested for whether bonds still join the silica to the hafnia.", "check_against_measurements": "At this dose the method failed its check. With La, Al and Y, mean shifts from the blank were 0.165 V off, where predicting no shift gives 0.166, though the three came out in the measured order. From the stack with no layer, which wasn't the check's zero, they were 0.05 V off. The measured values were interpolated or scaled from other doses, and the other elements and quantities are unchecked at this one. No measured shift was compared for Nd. Measured with Sc alone, in other stacks: −0.05 V for a whole film of its oxide, with fixed charge taken out (Adachi et al., ECS Transactions 11(4), 157, 2007).", "limits": "There is no silicon channel, gate metal or fixed charge, and the layer was put at the interface by hand. The potentials have no explicit long-range electrostatics. PET-MAD's energies favour large dipoles more than r²SCAN's do, so it probably exaggerates differences between layers. The slab's free faces can set its gap. The melt's height is fixed by an assumed volume for each oxide, which the added thickness mostly repeats.", "note": "This is one small glass. Its step scatters from glass to glass by 0.6 to 1.2 V, depending on the layer, so only the mean of many is a prediction. A state's shares are as our DFT code divides it among the atoms, and another division would give other shares.", "caution": "Some of these results are doubtful; see the notes after them.", "zero_of_the_shifts": "The blank only adds HfO₂ to HfO₂, which should shift nothing, yet its vacuum step lies 0.21 ± 0.05 V from that of the stack with no layer, for an unknown cause. So the zero of these shifts is unsure by about that much, and those from the blank were mostly more negative than the measured ones.", "threshold_shift_of_all_cells_V": {"mean": -0.239, "standard_error": 0.07, "cells": 127, "mean_from_the_stack_with_no_layer": -0.028}, "r2SCAN": {"vacuum_step_hafnia_less_silica_eV": -1.695, "slab_gap_eV": 4.079, "highest_filled_state_shares": {"O": 0.95, "Si": 0.03, "Hf": 0.0, "Sc": 0.01, "Nd": 0.01}, "lowest_empty_state_shares": {"O": 0.4, "Si": 0.0, "Hf": 0.6, "Sc": 0.0, "Nd": 0.0}, "threshold_shift_V": 0.185, "largest_force_left_eV_per_angstrom": 0.064, "dopants": {"Nd": {"effective_coordination_number": 5.19, "oxygen_bond_angstrom": 2.344, "share_of_its_oxygens_on_Si": 0.83, "share_of_its_oxygens_on_Hf": 0.33}, "Sc": {"effective_coordination_number": 3.9, "oxygen_bond_angstrom": 1.995, "share_of_its_oxygens_on_Si": 0.89, "share_of_its_oxygens_on_Hf": 0.33}}, "Si_O_Si_bridges": 40, "oxygens_on_one_Si": 16, "O_O_bonds": 0}, "structure_from_the_learned_potentials": {"cell_angstrom": [10.5, 10.5, 28.0], "elements": "O O O O O O Si O Si Si Si O O O O O Si Si Si O O O O O O Si Si Si O O O Si O O O O Si O O O O Si O O O O Si Si O O Si Si O O Si O O O O O Si Si Si Si O O O Si O O O Si O O Hf O O Hf O Hf O O O Hf O Hf O O O O Hf O Hf Hf Hf Hf O O O O O O Hf O O O Hf O Hf O O O O Hf O O Hf Hf O O O Hf O O Hf O Hf O O O Hf Hf O O O Hf Hf O O O O Hf O O Sc Nd Nd Sc O O O O O O", "tags": "1011100110110100010100100110001000010111100100001000111100111110010101012111221222212211122121112112112221111211222212122112211221112212211122211111111111", "positions_angstrom": [[7.926, 2.328, 10.334], [5.072, 6.774, 6.661], [6.747, 6.08, 10.772], [8.195, 4.287, 12.29], [0.21, 7.942, 12.205], [7.881, 7.636, 6.324], [1.552, 8.604, 6.666], [6.015, 8.93, 10.79], [5.462, 5.318, 11.262], [4.148, 9.952, 6.499], [10.072, 0.941, 13.171], [4.07, 6.069, 10.857], [2.979, 3.093, 6.568], [3.137, 4.354, 14.451], [3.766, 5.393, 8.391], [9.77, 1.144, 8.755], [4.413, 2.364, 6.8], [5.329, 8.784, 12.241], [8.202, 1.289, 9.159], [2.818, 3.84, 10.398], [1.189, 4.68, 8.15], [5.832, 3.13, 6.492], [9.505, 1.385, 14.676], [2.469, 7.542, 7.531], [9.342, 5.638, 5.603], [9.958, 9.082, 11.294], [5.825, 10.232, 14.809], [9.357, 4.074, 6.049], [6.7, 7.83, 8.515], [0.802, 9.751, 7.53], [1.585, 6.268, 9.875], [0.252, 5.694, 9.011], [4.373, 0.968, 5.951], [9.897, 6.681, 8.01], [2.63, 5.498, 6.068], [8.668, 8.226, 10.573], [3.447, 0.871, 8.953], [9.803, 2.198, 12.182], [0.423, 9.805, 10.157], [4.089, 2.762, 12.65], [7.291, 2.022, 12.952], [7.42, 2.819, 6.771], [1.883, 1.278, 8.769], [5.379, 3.762, 10.652], [0.444, 3.66, 5.961], [4.423, 2.023, 8.388], [1.805, 4.212, 6.693], [0.62, 0.262, 8.769], [5.931, 7.546, 13.024], [3.784, 10.035, 8.091], [9.432, 7.019, 6.47], [6.34, 7.835, 6.938], [5.761, 10.105, 13.191], [9.744, 5.155, 10.091], [7.25, 8.757, 9.789], [10.365, 8.307, 14.931], [8.34, 2.939, 5.363], [7.462, 1.465, 7.705], [3.743, 8.966, 12.138], [3.766, 1.294, 10.581], [4.034, 2.923, 10.974], [8.278, 2.746, 11.894], [2.974, 5.416, 9.852], [3.541, 6.37, 7.116], [8.438, 3.956, 7.447], [7.693, 10.272, 9.46], [2.795, 9.296, 5.793], [4.534, 3.942, 13.798], [5.598, 9.187, 6.374], [9.376, 10.168, 12.363], [0.24, 7.899, 5.927], [10.327, 7.257, 13.689], [7.732, 2.997, 20.618], [5.648, 6.489, 16.97], [2.046, 6.347, 18.462], [6.51, 8.216, 18.78], [7.732, 9.998, 20.619], [3.893, 1.243, 21.116], [8.515, 2.865, 16.668], [1.228, 6.492, 22.211], [7.776, 1.245, 22.576], [10.26, 6.494, 20.817], [10.259, 2.994, 20.819], [7.695, 3.203, 18.525], [2.523, 4.743, 22.587], [1.228, 2.992, 22.211], [1.104, 8.348, 18.241], [5.729, 8.77, 15.529], [5.986, 10.379, 17.825], [7.775, 4.744, 22.574], [6.483, 2.992, 22.205], [3.08, 5.769, 16.778], [9.146, 4.743, 21.103], [2.067, 2.97, 18.473], [4.815, 4.571, 17.362], [7.863, 9.917, 18.502], [0.082, 1.242, 22.632], [8.645, 1.318, 18.91], [9.342, 10.06, 17.045], [5.336, 1.242, 22.637], [8.833, 4.814, 18.958], [7.018, 0.586, 15.432], [1.229, 9.992, 22.212], [0.081, 4.744, 22.633], [2.482, 6.496, 20.63], [6.371, 4.804, 18.662], [1.578, 4.949, 15.583], [0.633, 6.295, 16.869], [4.592, 1.242, 17.153], [10.258, 9.992, 20.82], [4.508, 0.708, 15.132], [1.039, 1.136, 18.105], [5.006, 9.992, 20.824], [6.482, 6.491, 22.205], [2.523, 1.246, 22.588], [5.335, 8.241, 22.636], [5.037, 8.456, 17.477], [9.146, 1.243, 21.104], [3.478, 9.891, 17.078], [2.481, 2.997, 20.628], [7.733, 6.496, 20.618], [7.525, 6.474, 18.471], [8.332, 6.944, 16.67], [2.523, 8.245, 22.585], [3.895, 8.242, 21.114], [8.983, 8.186, 18.926], [10.028, 8.015, 16.87], [5.335, 4.742, 22.636], [7.775, 8.244, 22.573], [5.654, 3.729, 15.007], [2.212, 9.961, 18.576], [10.017, 1.579, 16.634], [0.081, 8.241, 22.633], [5.006, 2.992, 20.824], [3.543, 1.243, 18.972], [6.483, 9.991, 22.206], [9.146, 8.242, 21.103], [3.603, 8.123, 18.941], [5.945, 2.676, 17.564], [8.798, 6.75, 13.415], [5.007, 6.492, 20.822], [3.893, 4.742, 21.115], [2.481, 9.998, 20.629], [3.687, 4.732, 19.0], [7.425, 2.354, 14.837], [6.803, 6.534, 14.675], [3.223, 0.405, 13.028], [8.585, 5.982, 11.417], [3.447, 2.98, 16.999], [0.832, 3.199, 16.44], [1.11, 0.628, 13.408], [1.147, 4.644, 18.852], [5.322, 5.055, 12.903], [0.759, 5.978, 14.091]]}, "structure_after_r2SCAN": {"cell_angstrom": [10.5, 10.5, 28.0], "elements": "O O O O O O Si O Si Si Si O O O O O Si Si Si O O O O O O Si Si Si O O O Si O O O O Si O O O O Si O O O O Si Si O O Si Si O O Si O O O O O Si Si Si Si O O O Si O O O Si O O Hf O O Hf O Hf O O O Hf O Hf O O O O Hf O Hf Hf Hf Hf O O O O O O Hf O O O Hf O Hf O O O O Hf O O Hf Hf O O O Hf O O Hf O Hf O O O Hf Hf O O O Hf Hf O O O O Hf O O Sc Nd Nd Sc O O O O O O", "tags": "1011100110110100010100100110001000010111100100001000111100111110010101012111221222212211122121112112112221111211222212122112211221112212211122211111111111", "positions_angstrom": [[7.89, 2.375, 10.274], [5.072, 6.774, 6.661], [6.671, 5.99, 10.708], [8.117, 4.252, 12.304], [0.098, 7.808, 12.089], [7.881, 7.636, 6.324], [1.552, 8.604, 6.666], [5.918, 8.9, 10.655], [5.381, 5.285, 11.264], [4.148, 9.952, 6.499], [9.951, 0.824, 13.092], [3.983, 6.015, 10.88], [2.979, 3.093, 6.568], [2.886, 4.254, 14.255], [3.766, 5.393, 8.391], [9.77, 1.144, 8.755], [4.413, 2.364, 6.8], [5.054, 8.67, 11.988], [8.202, 1.289, 9.159], [2.757, 3.797, 10.332], [1.189, 4.68, 8.15], [5.832, 3.13, 6.492], [9.251, 1.123, 14.556], [2.469, 7.542, 7.531], [9.342, 5.638, 5.603], [9.901, 9.001, 11.202], [5.586, 9.999, 14.596], [9.357, 4.074, 6.049], [6.7, 7.83, 8.515], [0.802, 9.751, 7.53], [1.564, 6.274, 9.864], [0.252, 5.694, 9.011], [4.373, 0.968, 5.951], [9.897, 6.681, 8.01], [2.63, 5.498, 6.068], [8.611, 8.172, 10.484], [3.447, 0.871, 8.953], [9.667, 2.13, 12.177], [0.396, 9.76, 10.12], [3.952, 2.657, 12.572], [7.092, 1.97, 12.805], [7.42, 2.819, 6.771], [1.883, 1.278, 8.769], [5.31, 3.729, 10.636], [0.444, 3.66, 5.961], [4.423, 2.023, 8.388], [1.805, 4.212, 6.693], [0.62, 0.262, 8.769], [5.501, 7.364, 12.751], [3.784, 10.035, 8.091], [9.432, 7.019, 6.47], [6.34, 7.835, 6.938], [5.533, 9.935, 12.988], [9.738, 5.113, 10.061], [7.218, 8.769, 9.756], [10.284, 8.133, 14.806], [8.34, 2.939, 5.363], [7.462, 1.465, 7.705], [3.501, 8.98, 11.771], [3.743, 1.257, 10.556], [3.97, 2.889, 10.914], [8.168, 2.72, 11.858], [2.928, 5.388, 9.825], [3.541, 6.37, 7.116], [8.438, 3.956, 7.447], [7.688, 10.286, 9.491], [2.795, 9.296, 5.793], [4.313, 3.827, 13.709], [5.598, 9.187, 6.374], [9.288, 10.068, 12.258], [0.24, 7.899, 5.927], [10.134, 7.132, 13.546], [7.374, 2.639, 20.334], [5.293, 6.191, 16.592], [1.683, 6.012, 18.224], [6.162, 7.863, 18.483], [7.374, 9.64, 20.334], [3.536, 0.886, 20.831], [8.209, 2.632, 16.466], [0.87, 6.135, 21.926], [7.418, 0.888, 22.291], [9.902, 6.137, 20.532], [9.901, 2.636, 20.534], [7.318, 2.884, 18.27], [2.165, 4.385, 22.302], [0.871, 2.635, 21.927], [0.76, 8.017, 18.031], [5.511, 8.52, 15.28], [5.637, 10.038, 17.567], [7.418, 4.387, 22.289], [6.125, 2.634, 21.921], [2.709, 5.452, 16.561], [8.788, 4.386, 20.818], [1.75, 2.684, 18.187], [4.477, 4.259, 17.019], [7.503, 9.575, 18.223], [-0.276, 0.885, 22.347], [8.322, 0.988, 18.606], [8.991, 9.72, 16.807], [4.978, 0.884, 22.352], [8.472, 4.488, 18.694], [6.759, 0.356, 15.24], [0.871, 9.634, 21.927], [-0.276, 4.386, 22.348], [2.124, 6.138, 20.345], [6.016, 4.509, 18.319], [1.219, 4.668, 15.344], [0.275, 5.958, 16.64], [4.253, 0.92, 16.919], [9.9, 9.635, 20.535], [4.239, 0.427, 14.903], [0.719, 0.796, 17.873], [4.649, 9.635, 20.539], [6.124, 6.134, 21.92], [2.165, 0.888, 22.303], [4.977, 7.884, 22.352], [4.689, 8.116, 17.187], [8.788, 0.886, 20.819], [3.141, 9.545, 16.784], [2.123, 2.64, 20.344], [7.375, 6.139, 20.334], [7.207, 6.141, 18.174], [8.022, 6.643, 16.38], [2.166, 7.887, 22.3], [3.537, 7.885, 20.829], [8.633, 7.835, 18.658], [9.719, 7.713, 16.662], [4.978, 4.385, 22.352], [7.417, 7.886, 22.288], [5.342, 3.519, 14.959], [1.885, 9.628, 18.292], [9.673, 1.273, 16.508], [-0.277, 7.884, 22.349], [4.649, 2.635, 20.539], [3.203, 0.89, 18.704], [6.125, 9.634, 21.921], [8.788, 7.885, 20.818], [3.273, 7.786, 18.666], [5.602, 2.325, 17.344], [8.554, 6.796, 13.281], [4.649, 6.134, 20.537], [3.536, 4.385, 20.83], [2.123, 9.641, 20.344], [3.34, 4.33, 18.711], [7.148, 2.156, 14.709], [6.534, 6.436, 14.423], [3.078, 0.352, 12.824], [8.502, 5.909, 11.329], [3.121, 2.637, 16.688], [0.517, 2.901, 16.26], [0.991, 0.567, 13.358], [0.792, 4.317, 18.632], [5.235, 4.906, 12.897], [0.428, 5.744, 13.868]]}, "notes_on_the_results": {"known_limit": "Where our DFT code holds a lanthanide's 4f shell in the core, it uses pslibrary's PAW files with an added f projector. That projector was set by agreement with VASP, so a repeat in VASP isn't wholly independent. "}, "run_times": ["melt and quench of 2 cells with the learned potential PET-MAD, 64 runs (154 atoms): 2,997 to 4,966 s each on 4 vCPUs (AMD EPYC, Intel Xeon).", "r²SCAN relaxation in our DFT code, 128 runs (154 atoms): 98 to 805 s each on 16 vCPUs (AMD EPYC, Intel Xeon).", "HSE06 single point in our DFT code, 4 runs (154 atoms): 372 to 585 s each on 16 vCPUs (AMD EPYC)."]}